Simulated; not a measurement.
{"formula": "NiPS3", "space_group": "C2/m", "property": "relaxed structure and ground state", "method": {"name": "r²SCAN0", "program": "dft", "in_general": "The crystal is relaxed with density functional theory in a plane-wave PAW code, using r²SCAN0, a hybrid of r²SCAN with a quarter of exact exchange, with spin. DFT starts from a learned potential's guess (PET-MAD or PET-OMat) where that lies near the starting structure, and from the starting structure too where the guess goes far. A few collinear magnetic orders are tried wherever a moment survives, and the relaxation keeps the starting symmetry unless such an order lowers it. All this is at 0 K, for perfectly ordered crystals, without zero-point energy, spin–orbit coupling, a Hubbard U or long-range dispersion forces. Here r²SCAN relaxes each crystal first and searches its magnetic orders. r²SCAN0 then relaxes it again on a coarser k-mesh, and its energy is corrected to the usual mesh by the change that r²SCAN shows between the two. In HSE06, where we tested it, that leaves an error of about 2 meV per atom in an insulator, and up to 20 in a metal. Where both functionals give a crystal no moments and a gap of over 0.15 eV, and r²SCAN shows that the coarser mesh displaces its structure, that is corrected in the same way.", "caveats": ["Elemental Ni's magnetic order and energy are in doubt, since its d orbitals have several states. In our tests in HSE06, a ferromagnet of lower symmetry lay 0.05 eV per atom below the cubic one that was compared."]}, "notes": ["Elemental Ni's magnetic order and energy are in doubt, since its d orbitals have several states. In our tests in HSE06, a ferromagnet of lower symmetry lay 0.05 eV per atom below the cubic one that was compared."], "structure": {"cell": {"a": 5.859, "b": 10.149, "c": 6.954, "beta": 106.54}, "sites": [["Ni", "4g", 0, 0.1671, 0], ["P", "4i", 0.4449, 0, 0.8388], ["S", "4i", 0.243, 0, 0.2319], ["S", "8j", 0.2465, 0.3322, 0.2321]], "relaxed_in": "r²SCAN0", "starting_structure": "a calculated one from the Materials Project", "before_relaxation": {"space_group": "C2/m", "cell": {"a": 5.82, "b": 10.084, "c": 6.896, "beta": 106.22}, "sites": [["Ni", "4g", 0, 0.1669, 0], ["P", "4i", 0.4448, 0, 0.8351], ["S", "4i", 0.2305, 0, 0.2293], ["S", "8j", 0.2492, 0.3271, 0.2292]]}}, "values": {"volume_Å3_per_atom": 19.82, "density_g_per_cm3": 3.11, "formation_energy_eV_per_atom": -0.682, "band_gap_eV": 4.42, "least_direct_gap_eV": 4.45, "magnetic_order": "antiferromagnetic", "net_spin_moment_μB_per_formula_unit": 0.0, "largest_atomic_spin_moment_μB": 1.65}, "notes_on_the_results": {"notes": ["Relaxed NiPS₃: space group C2/m, 10 atoms in the primitive cell, 19.82 Å³ per atom, 3.11 g/cm³", "Neighbours: Ni has 6 S (2 at 2.48 and 4 at 2.49 Å) [NiS₆ octahedron, angles 85 to 95°]. P has 3 S at 2.02 Å and 1 P at 2.15 Å. S1 has 1 P at 2.02 Å and 2 Ni at 2.49 Å. S2 has 1 P at 2.02 Å and 2 Ni at 2.48 and 2.49 Å. The shortest Ni–Ni distance is 3.38 Å.", "The strongest bonds, judged by their lengths, form layers, and the shortest contact between those is P–S at 4.05 Å.", "Formation energy: −0.682 eV per atom, from fcc Ni (space group Fm-3m, antiferromagnetic in the lowest state that our search found in r²SCAN0, unlike the real metal), black P (space group Cmce; measured enthalpies usually start from red P or else from white P, which lies higher) and orthorhombic S₈ (space group Fddd).", "Magnetism: antiferromagnetic, with no net moment. Spins are opposed in 1/3 of the Ni–Ni pairs at 3.38 Å. The spins form (110) layers 1.6 to 3.3 Å apart, two up and two down. The moments within atomic spheres, whose radii are about 0.4 of each atom's shortest bond and so grow with it, are Ni ±1.65; S1 ±0.05; S2 ±0.05 and 0.00 μB. r²SCAN searched the magnetic orders from 13 collinear starts, and its best with opposed spins was then relaxed in r²SCAN0, as were parallel spins. In r²SCAN0 it lies 19.4 meV per Ni below them. The hybrid's coarser k-mesh shifts r²SCAN's own difference between the two by 6 meV per Ni, and may shift the hybrid's by much of that. So that difference isn't given as the energy between orders. In r²SCAN itself, the best order with opposed spins lies 54 meV per Ni below parallel spins.", "r²SCAN had relaxed the crystal to 19.47 Å³ per atom.", "Band gap (r²SCAN0): 4.42 eV, indirect. The least direct gap is 4.45 eV. That is in the zone of the magnetic cell, which is twice as large as the crystal's primitive cell and folds its bands. On this structure r²SCAN's gap is 1.66 eV, and its least direct gap is 1.75 eV."]}, "run_times": {"this_calculation": ["r²SCAN single point, 20 runs: from 5 s (10 atoms, 32 k-points, light settings) to 37 s (20 atoms, 18 k-points, spin-polarised, light settings) on 4 vCPUs, summing to 4.6 min.", "r²SCAN single point, 2 runs (spin-polarised): 7 s (10 atoms, 192 k-points) and 16 s (20 atoms, 120 k-points) on 16 vCPUs (AMD EPYC).", "r²SCAN relaxation, 4 runs (spin-polarised): from 12 s (20 atoms, 24 k-points, 7 steps) to 27 s (10 atoms, 48 k-points, 8 steps) on 16 vCPUs, summing to 76 s.", "r²SCAN0 single point, 2 runs (spin-polarised): 26 s (10 atoms, 36 k-points) and 49 s (20 atoms, 18 k-points) on 16 vCPUs.", "PBEsol+U single point, 2 runs (spin-polarised): 8 s (10 atoms, 18 k-points) and 11 s (20 atoms, 8 k-points) on 4 vCPUs (Intel Xeon).", "r²SCAN0 single point, 2 runs (spin-polarised): 1.8 min (10 atoms, 36 k-points) and 5.7 min (20 atoms, 18 k-points) on 16 vCPUs.", "r²SCAN0 relaxation, 2 runs (spin-polarised): 2.7 min (10 atoms, 36 k-points, 8 steps) and 2.8 min (20 atoms, 18 k-points, 7 steps) on 16 vCPUs (AMD EPYC).", "r²SCAN single point with band energies, 2 runs (20 atoms, 120 k-points, spin-polarised): 18 s (bands at 45 k-points) and 37 s (bands at 99 k-points) on 16 vCPUs (AMD EPYC).", "r²SCAN0 single point with band energies (20 atoms, 18 k-points, bands at 4 k-points, spin-polarised): 54 s on 16 vCPUs (AMD EPYC).", "Together these used 5.1 vCPU-hours."]}}